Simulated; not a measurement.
{"material": "amorphous SiO₂/largely crystalline HfO₂ with an oxide layer of 50% Ce and 50% Nb", "family": "dipole layers between amorphous silica and largely crystalline hafnia", "design": {"dopant": "Nb", "codopant": "Ce", "share": 50}, "added_cations_1e14_per_cm2": {"Ce": 3.63, "Nb": 3.63}, "method": "Learned potentials made this structure. NEP89 quenched the two films, and PET-MAD relaxed them, and then, with every mass set to 25 u, melted the middle of the stack at 5000 K, held it at 3200 K for 4.5 ps, cooled it to 1400 K in 9 ps and then to 100 K, and relaxed it. r²SCAN at 500 eV (PAW, Γ point, dipole correction) then relaxed it for up to 12 steps, towards 0.12 eV/Å. Atoms tagged 0 stayed where the potentials put them, and those tagged 2 moved as one body. The undoped stacks' and crystalline oxides' values were calculated beforehand in the DFT code, with the same PAW files. A threshold shift is the vacuum step of a blank, which is the same stack with a layer of HfO₂, less this stack's.", "check_against_measurements": "This method missed its check: for six elements, differences between mean shifts were 0.32 V off, where 0.25 was allowed and predicting no change gives 0.44. That supports a large change's direction, and not its size. The other quantities are unchecked. No measured shift was compared for Ce. No measured shift was compared for Nb.", "limits": "There is no silicon channel, gate metal or fixed charge, and the layer was put at the interface by hand. The potentials have no explicit long-range electrostatics. PET-MAD's energies favour large dipoles more than r²SCAN's do, so it probably exaggerates differences between layers. The slab's free faces can set its gap. The melt's height is fixed by an assumed volume for each oxide, which the added thickness mostly repeats.", "note": "This is one small glass. Its step scatters from glass to glass by 0.6 to 1.2 V, depending on the layer, so only the mean of many is a prediction. A state's shares are as the DFT code divides it among the atoms, and another division would give other shares.", "zero_of_the_shifts": "The blank only adds HfO₂ to HfO₂, which should shift nothing, yet its vacuum step lies 0.26 ± 0.05 V from that of the stack with no layer, for an unknown cause. So the zero of these shifts is unsure by about that much, and those from the blank were mostly more negative than the measured ones.", "threshold_shift_of_all_cells_V": {"mean": -0.477, "standard_error": 0.052, "cells": 123, "mean_from_the_stack_with_no_layer": -0.204}, "r2SCAN": {"vacuum_step_hafnia_less_silica_eV": -1.093, "slab_gap_eV": 1.329, "highest_filled_state_shares": {"O": 0.95, "Si": 0.0, "Hf": 0.04, "Nb": 0.0, "Ce": 0.0}, "lowest_empty_state_shares": {"O": 0.04, "Si": 0.0, "Hf": 0.0, "Nb": 0.0, "Ce": 0.95}, "threshold_shift_V": -0.762, "largest_force_left_eV_per_angstrom": 0.074, "dopants": {"Ce": {"effective_coordination_number": 4.8, "oxygen_bond_angstrom": 2.225, "share_of_its_oxygens_on_Si": 0.11, "share_of_its_oxygens_on_Hf": 0.53}, "Nb": {"effective_coordination_number": 4.96, "oxygen_bond_angstrom": 1.959, "share_of_its_oxygens_on_Si": 0.1, "share_of_its_oxygens_on_Hf": 0.6}}, "Si_O_Si_bridges": 45, "oxygens_on_one_Si": 6, "O_O_bonds": 0}, "structure_from_the_learned_potentials": {"cell_angstrom": [10.5, 10.5, 30.0], "elements": "O O O O O O O O O O Si O O Si O Si O Si Si Si O O Si O Si Si O O O O O O O O O Si Si Si Si O O O O Si Si Si Si O O O O O O Si O Si Si Si O Si Si O O O Si O O O O O O O Hf O O Hf O O O Hf Hf O Hf O Hf Hf Hf Hf O Hf O O Hf O O O Hf Hf Hf O O O O O O O O O O O O Hf Hf O Hf Hf O O O Hf O O Hf O O O O O Hf O O O O O O Hf O O Hf O O O O Hf O O O O O O Nb O Nb Nb O O Ce O O O Ce O Ce Nb O O O O Ce O", "tags": "00000010100110011001011100111000000101111111001101010010101110101011111111121122221111221121212211222221111222121122121111112121212212212211222211111111111111111111111111", "positions_angstrom": [[5.554, 1.892, 6.397], [6.562, 4.452, 5.889], [10.26, 9.547, 7.835], [0.335, 1.472, 8.953], [4.855, 10.169, 7.762], [3.696, 0.195, 5.421], [9.488, 4.464, 11.642], [0.95, 10.071, 5.508], [1.428, 8.991, 12.882], [6.982, 8.707, 7.863], [5.445, 3.518, 6.692], [3.617, 8.161, 14.029], [4.812, 1.414, 11.455], [2.313, 3.588, 6.325], [0.058, 5.784, 8.1], [3.519, 7.228, 9.863], [2.279, 5.502, 12.749], [0.138, 5.9, 6.486], [1.889, 1.726, 8.557], [4.292, 8.313, 12.576], [4.656, 7.613, 8.667], [2.021, 7.149, 9.216], [1.039, 5.551, 13.799], [7.941, 3.646, 9.706], [2.177, 0.62, 5.881], [10.296, 10.442, 9.163], [1.278, 6.563, 15.056], [2.066, 0.871, 12.043], [9.272, 1.976, 11.223], [8.821, 9.131, 5.804], [3.919, 3.954, 6.234], [5.776, 3.847, 8.281], [0.394, 7.495, 6.136], [2.238, 0.575, 7.49], [6.264, 9.827, 5.621], [5.71, 0.029, 11.467], [7.304, 8.705, 6.249], [3.198, 1.76, 11.295], [0.757, 6.143, 9.507], [10.327, 6.351, 13.094], [8.833, 10.376, 9.853], [6.365, 5.609, 10.321], [3.456, 8.255, 11.14], [2.656, 4.836, 11.317], [7.601, 5.665, 6.332], [6.919, 4.729, 9.085], [8.755, 0.469, 11.375], [4.959, 9.807, 12.713], [7.612, 5.646, 7.954], [3.762, 5.749, 10.542], [9.173, 5.46, 5.885], [9.895, 10.348, 12.327], [2.057, 3.175, 7.873], [10.387, 9.056, 6.292], [0.861, 9.824, 10.266], [5.102, 0.3, 6.278], [6.36, 6.076, 11.894], [5.566, 8.991, 8.627], [1.386, 4.846, 10.297], [0.961, 10.128, 11.876], [8.447, 3.329, 11.214], [7.103, 7.134, 5.794], [5.586, 7.446, 12.177], [1.957, 2.213, 5.459], [9.424, 6.059, 11.81], [1.336, 4.87, 5.975], [5.727, 9.65, 10.11], [7.917, 6.49, 12.15], [3.176, 3.343, 11.686], [10.091, 6.744, 10.483], [2.955, 1.612, 9.725], [7.234, 0.33, 11.892], [4.831, 2.8, 19.137], [1.504, 4.436, 20.647], [8.394, 6.956, 20.751], [1.394, 7.222, 23.046], [0.908, 4.948, 17.164], [10.339, 9.336, 15.271], [8.394, 5.857, 24.522], [10.144, 4.557, 24.151], [4.896, 1.973, 23.05], [4.896, 5.854, 24.519], [10.217, 5.459, 20.504], [8.422, 1.665, 20.972], [1.472, 2.962, 19.123], [8.347, 8.151, 19.114], [6.642, 9.806, 24.148], [6.647, 4.561, 24.149], [10.144, 3.975, 19.124], [6.672, 0.214, 20.444], [6.643, 8.334, 22.757], [10.035, 1.462, 18.913], [1.393, 1.972, 23.051], [1.422, 6.956, 20.908], [1.393, 8.662, 24.572], [8.392, 0.604, 24.526], [1.687, 8.593, 14.796], [10.124, 0.23, 20.467], [10.142, 9.808, 24.15], [3.145, 3.083, 22.765], [10.144, 3.084, 22.763], [8.391, 8.663, 24.569], [4.898, 3.414, 24.576], [6.427, 3.831, 15.679], [1.366, 1.723, 20.853], [4.947, 6.913, 20.913], [3.227, 4.078, 18.831], [4.891, 0.604, 24.521], [10.144, 8.333, 22.759], [3.144, 8.335, 22.759], [8.311, 4.455, 20.719], [8.394, 7.222, 23.044], [3.249, 5.536, 20.408], [1.367, 9.654, 20.668], [4.893, 7.222, 23.045], [3.145, 4.557, 24.152], [3.073, 9.421, 18.854], [1.395, 5.853, 24.52], [4.937, 4.337, 20.628], [6.545, 5.575, 20.424], [2.346, 10.259, 15.732], [9.276, 5.209, 15.813], [1.486, 8.172, 19.212], [4.017, 1.842, 14.312], [8.395, 3.414, 24.576], [8.412, 9.64, 20.675], [10.141, 5.805, 22.564], [1.254, 7.987, 17.08], [8.394, 1.971, 23.051], [4.896, 1.668, 20.854], [1.394, 3.411, 24.579], [3.137, 0.556, 22.565], [6.621, 4.153, 18.736], [3.144, 5.806, 22.565], [10.14, 0.555, 22.566], [3.103, 0.284, 20.438], [4.894, 8.662, 24.572], [6.641, 0.556, 22.565], [8.43, 2.934, 19.371], [6.458, 6.76, 18.723], [1.391, 0.603, 24.524], [6.646, 5.806, 22.562], [6.647, 3.084, 22.762], [3.143, 9.809, 24.15], [0.967, 2.414, 17.048], [8.098, 0.359, 16.949], [6.685, 9.246, 18.95], [8.459, 3.168, 17.212], [5.634, 5.07, 12.922], [6.797, 1.631, 18.981], [4.804, 8.347, 18.849], [7.261, 3.152, 12.279], [10.315, 3.441, 15.947], [0.056, 6.497, 16.859], [9.645, 1.9, 15.247], [6.498, 1.223, 14.931], [7.278, 5.344, 16.879], [0.76, 4.069, 14.386], [5.178, 1.729, 17.147], [4.868, 9.661, 20.468], [5.654, 3.058, 13.629], [10.426, 6.692, 18.895], [4.364, 0.208, 15.508], [7.034, 1.825, 16.618], [8.648, 7.156, 17.251], [3.277, 6.953, 18.949], [10.118, 9.292, 18.801], [4.882, 8.758, 17.104], [10.33, 0.232, 16.707], [3.109, 1.604, 18.946]]}, "structure_after_r2SCAN": {"cell_angstrom": [10.5, 10.5, 30.0], "elements": "O O O O O O O O O O Si O O Si O Si O Si Si Si O O Si O Si Si O O O O O O O O O Si Si Si Si O O O O Si Si Si Si O O O O O O Si O Si Si Si O Si Si O O O Si O O O O O O O Hf O O Hf O O O Hf Hf O Hf O Hf Hf Hf Hf O Hf O O Hf O O O Hf Hf Hf O O O O O O O O O O O O Hf Hf O Hf Hf O O O Hf O O Hf O O O O O Hf O O O O O O Hf O O Hf O O O O Hf O O O O O O Nb O Nb Nb O O Ce O O O Ce O Ce Nb O O O O Ce O", "tags": "00000010100110011001011100111000000101111111001101010010101110101011111111121122221111221121212211222221111222121122121111112121212212212211222211111111111111111111111111", "positions_angstrom": [[5.554, 1.892, 6.397], [6.562, 4.452, 5.889], [10.26, 9.547, 7.835], [0.335, 1.472, 8.953], [4.855, 10.169, 7.762], [3.696, 0.195, 5.421], [9.47, 4.465, 11.553], [0.95, 10.071, 5.508], [1.57, 9.004, 12.84], [6.982, 8.707, 7.863], [5.445, 3.518, 6.692], [3.817, 8.026, 13.968], [4.85, 1.407, 11.427], [2.313, 3.588, 6.325], [0.058, 5.784, 8.1], [3.539, 7.2, 9.822], [2.45, 5.587, 12.58], [0.138, 5.9, 6.486], [1.889, 1.726, 8.557], [4.403, 8.277, 12.501], [4.656, 7.613, 8.667], [2.037, 7.153, 9.194], [1.24, 5.514, 13.646], [7.99, 3.609, 9.576], [2.177, 0.62, 5.881], [10.296, 10.442, 9.163], [1.537, 6.501, 14.897], [2.102, 0.898, 12.027], [9.308, 1.97, 11.234], [8.821, 9.131, 5.804], [3.919, 3.954, 6.234], [5.776, 3.847, 8.281], [0.394, 7.495, 6.136], [2.238, 0.575, 7.49], [6.264, 9.827, 5.621], [5.756, 0.036, 11.448], [7.304, 8.705, 6.249], [3.243, 1.756, 11.264], [0.785, 6.144, 9.484], [10.454, 6.26, 13.041], [8.848, 10.367, 9.874], [6.468, 5.563, 10.379], [3.508, 8.192, 11.119], [2.74, 4.817, 11.187], [7.601, 5.665, 6.332], [6.919, 4.729, 9.085], [8.802, 0.458, 11.395], [4.995, 9.798, 12.679], [7.612, 5.646, 7.954], [3.841, 5.689, 10.376], [9.173, 5.46, 5.885], [9.958, 10.335, 12.332], [2.057, 3.175, 7.873], [10.387, 9.056, 6.292], [0.887, 9.831, 10.253], [5.102, 0.3, 6.278], [6.492, 6.098, 11.923], [5.566, 8.991, 8.627], [1.416, 4.828, 10.244], [1.024, 10.131, 11.859], [8.469, 3.311, 11.091], [7.103, 7.134, 5.794], [5.718, 7.483, 12.055], [1.957, 2.213, 5.459], [9.499, 6.05, 11.781], [1.336, 4.87, 5.975], [5.757, 9.654, 10.099], [8.033, 6.544, 12.195], [3.239, 3.343, 11.627], [10.146, 6.765, 10.471], [2.978, 1.598, 9.702], [7.275, 0.32, 11.903], [5.301, 2.736, 18.963], [1.999, 4.345, 20.44], [8.863, 6.858, 20.57], [1.892, 7.118, 22.843], [1.328, 4.851, 16.984], [10.603, 9.148, 15.296], [8.892, 5.752, 24.319], [10.642, 4.453, 23.948], [5.395, 1.869, 22.846], [5.395, 5.749, 24.315], [10.7, 5.344, 20.316], [8.894, 1.572, 20.76], [1.976, 2.906, 18.913], [8.827, 8.072, 18.963], [7.14, 9.702, 23.945], [7.145, 4.456, 23.946], [10.626, 3.861, 18.948], [7.155, 0.143, 20.244], [7.141, 8.229, 22.553], [10.442, 1.342, 18.693], [1.891, 1.867, 22.848], [1.944, 6.85, 20.697], [1.891, 8.558, 24.368], [8.89, 0.5, 24.323], [1.964, 8.525, 14.716], [10.605, 0.136, 20.273], [10.64, 9.703, 23.946], [3.643, 2.978, 22.562], [10.642, 2.979, 22.56], [8.889, 8.558, 24.365], [5.396, 3.309, 24.373], [6.842, 3.765, 15.543], [1.829, 1.628, 20.63], [5.443, 6.83, 20.712], [3.713, 4.029, 18.621], [5.389, 0.5, 24.318], [10.642, 8.229, 22.556], [3.642, 8.23, 22.556], [8.784, 4.361, 20.505], [8.892, 7.117, 22.841], [3.735, 5.47, 20.212], [1.844, 9.556, 20.475], [5.391, 7.117, 22.842], [3.643, 4.453, 23.948], [3.534, 9.363, 18.656], [1.893, 5.748, 24.316], [5.42, 4.253, 20.44], [7.026, 5.49, 20.233], [2.605, 10.199, 15.64], [9.685, 5.132, 15.672], [1.973, 8.081, 19.022], [4.192, 1.844, 14.313], [8.893, 3.31, 24.373], [8.891, 9.549, 20.491], [10.64, 5.7, 22.361], [1.757, 7.85, 16.922], [8.892, 1.866, 22.848], [5.394, 1.572, 20.652], [1.892, 3.307, 24.376], [3.635, 0.451, 22.362], [7.097, 4.089, 18.522], [3.642, 5.702, 22.362], [10.638, 0.451, 22.363], [3.563, 0.208, 20.245], [5.392, 8.557, 24.369], [7.139, 0.451, 22.362], [8.903, 2.844, 19.162], [6.92, 6.69, 18.522], [1.889, 0.498, 24.32], [7.144, 5.701, 22.358], [7.145, 2.98, 22.559], [3.641, 9.704, 23.946], [1.406, 2.333, 16.868], [8.448, 0.314, 16.693], [7.172, 9.179, 18.76], [8.917, 3.077, 17.004], [5.801, 5.153, 13.029], [7.255, 1.556, 18.753], [5.28, 8.313, 18.658], [7.207, 3.146, 12.069], [10.724, 3.351, 15.78], [0.478, 6.414, 16.71], [10.092, 1.814, 15.051], [6.73, 1.2, 14.77], [7.698, 5.315, 16.691], [1.086, 4.002, 14.179], [5.558, 1.713, 17.002], [5.338, 9.58, 20.258], [5.791, 3.082, 13.606], [10.873, 6.608, 18.736], [4.645, 0.208, 15.469], [7.417, 1.786, 16.436], [9.086, 7.07, 17.102], [3.797, 6.893, 18.743], [10.593, 9.202, 18.613], [5.338, 8.785, 16.918], [10.719, 0.183, 16.578], [3.585, 1.54, 18.757]]}, "run_times": ["melt and quench of 2 cells with the learned potential PET-MAD, 64 runs (170 atoms): 2,594 to 6,460 s each on 4 vCPUs (AMD EPYC, Intel Xeon).", "r²SCAN relaxation, 128 runs (170 atoms): 470 to 13,228 s each on 16 vCPUs (AMD EPYC, Intel Xeon).", "HSE06 single point, 4 runs (170 atoms): 803 to 1,091 s each on 16 vCPUs (AMD EPYC)."]}